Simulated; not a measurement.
{"formula": "K2TlPaTe4", "space_group": "P2/m", "property": "orbital make-up of the electronic states", "method": {"name": "r²SCAN+rVV10, with Löwdin's projections of the states", "program": "our DFT code", "known_error": "In our tests on 61 crystals, our DFT code and VASP agreed within 0.05 eV on a centre and 1 point on a share nine times in ten, but another choice of orbitals often changes a share by 10 to 60% of itself, and typically moves a centre by 0.1 eV, or by 0.3 for an early metal's d and 0.7 for a metal's p."}, "notes": ["Our DFT code projects the states on free atoms' orbitals, made orthogonal by Löwdin's method, and our own script averages over energy, so counts and shares are approximate.", "A shell's centre is the mean energy of the middle 80% of its filled states, over all its element's atoms, and its marks are the means around their 10% and 90% points. Its count includes its share of the bonds, so a formally empty shell has one too.", "In reality the 5f states of Pa are much changed by spin–orbit coupling and by correlation, which are left out, so their figures are only a rough guide.", "The shares of the highest filled and the lowest empty state are means over any states that are degenerate with them. Those within 0.3 eV can differ, since a flatter band nearby can outweigh that state.", "The rest of the states lies in shells that aren't named, such as most elements' outer s, or in no orbital, as between the atoms. Most metals' empty p shells aren't projected on, so their neighbours' counts and shares take in part of that weight.", "The d shell of Pa is wide enough to take in part of the neighbours' states, so its weight in the filled states can be too high.", "These states are calculated without spin–orbit coupling, which would split Te 5p and Tl 6p, and could mix or swap the make-up of the band edges.", "The remaining notes are on the crystal's structure and ground state.", "Few compounds of Pa have been made, so a missing competing phase is likelier than usual.", "The ground state's two gaps alone don't show whether spin–orbit coupling has inverted the bands.", "Without spin–orbit coupling, a narrow gap in r²SCAN+rVV10 of a compound of Sb, Te, Hg or Tl can be too wide as well as too narrow.", "With spin–orbit coupling a gap in r²SCAN+rVV10 is usually too narrow, unless the bands are inverted, so it needn't be nearer the real one than the gap without."], "structure": {"cell": {"a": 8.23, "b": 4.587, "c": 8.335, "beta": 107.46}, "sites": [["K", "1a", 0, 0, 0], ["K", "1f", 0, 0.5, 0.5], ["Tl", "1e", 0.5, 0.5, 0], ["Pa", "1g", 0.5, 0, 0.5], ["Te", "2m", 0.2861, 0, 0.7244], ["Te", "2n", 0.2925, 0.5, 0.287]], "relaxed_in": "r²SCAN+rVV10", "starting_structure": "a calculated one from the Alexandria database"}, "values": {"filled_shells": {"K 3p": {"electrons_per_atom": 6.0, "centre_eV": -14.19, "lower_mark_eV": -14.7, "upper_mark_eV": -13.7}, "Tl 6s": {"electrons_per_atom": 1.9, "centre_eV": -4.4, "lower_mark_eV": -5.9, "upper_mark_eV": -0.5}, "Tl 6p": {"electrons_per_atom": 1.2, "centre_eV": null, "lower_mark_eV": null, "upper_mark_eV": -1.2}, "Pa 6d": {"electrons_per_atom": 2.8, "centre_eV": null, "lower_mark_eV": null, "upper_mark_eV": -1.2}, "Pa 5f": {"electrons_per_atom": 1.7, "centre_eV": -1.21, "lower_mark_eV": -2.4, "upper_mark_eV": -0.4}, "Te 5s": {"electrons_per_atom": 1.7, "centre_eV": -10.4, "lower_mark_eV": -11.1, "upper_mark_eV": -9.2}, "Te 5p": {"electrons_per_atom": 4.5, "centre_eV": -1.91, "lower_mark_eV": -3.4, "upper_mark_eV": -0.8}}, "shares_within_0.3_eV_of_the_valence_band_top_percent": {"Te 5p": 51, "Pa 5f": 22, "Tl 6s": 18, "Pa 6d": 6, "Te 5s": 1, "Tl 6p": 1, "the rest": 2}, "shares_within_0.3_eV_of_the_conduction_band_bottom_percent": {"Pa 5f": 94, "Pa 6d": 2, "Te 5p": 2, "the rest": 1}, "shares_of_the_highest_filled_state_percent": {"Te 5p": 41, "Pa 5f": 37, "Tl 6s": 20, "Te 5s": 1, "the rest": 1}, "shares_of_the_lowest_empty_state_percent": {"Pa 5f": 97, "Tl 6p": 1, "the rest": 1}}, "ground_state": {"method": "r²SCAN+rVV10", "program": "our DFT code", "energy_above_hull_meV_per_atom": 13, "magnetic_order": "none"}, "notes_on_the_results": {"notes": ["Part of Tl 6p lies far down, among the s bands, which pull its lower mark down to −10.4 eV, and can pull its centre too, which comes out at −3.55 eV, so neither is given as a value.", "Part of Pa 6d lies far down, among the s bands, which pull its lower mark down to −10.4 eV, and can pull its centre too, which comes out at −3.32 eV, so neither is given as a value.", "Energies are from the valence-band top, and states are counted down to −12 eV, or −17 for K 3p, Tl 6s, Tl 6p, Pa 6d, Te 5s and Te 5p. A shell may have gaps between its marks, so its centre is a mean and needn't be a level. Weight in a distant band can pull a mark far out, and the centre too.", "The highest energy at which K 3p holds most of the states is −13.66 eV, and the next band begins 2.30 eV above that."]}, "run_times": {"this_property": ["Our DFT code, r²SCAN+rVV10 single point with density of states (8 atoms, 112 k-points, 588-point k-mesh for the density of states): 33 s on 16 vCPUs (Intel Xeon)."]}}